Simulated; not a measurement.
{"formula": "CaPb2SnCl8", "space_group": "P2/m", "property": "electric field gradients and quadrupole couplings", "method": {"name": "r²SCAN+rVV10", "program": "dft", "known_error": "In our tests on 74 crystals, 83 quadrupole couplings of various elements lay typically 10% from the measured ones, and within 25% four times in five, though small ones can be far off."}, "notes": ["The gradients are for atoms at rest. Vzz is the tensor's principal value of largest size. A coupling is the size of eQVzz/h, for the isotope's tabulated quadrupole moment Q (Stone, IAEA, INDC(NDS)-0833, 2021). A site's number counts its element's sites in the structure's order.", "Spin–orbit coupling is left out, which can move the gradients at and beside Pb and Sn. In our tests it moved some heavy elements' by next to nothing, and Bi's in Bi₂Se₃ by over half.", "We haven't compared a gradient at Pb with measurement, so the known error doesn't cover it.", "The remaining notes are on the crystal's structure and ground state.", "Without spin–orbit coupling, the gap in r²SCAN+rVV10 of a halide of Tl or Pb is typically about 10% too narrow.", "With spin–orbit coupling a gap in r²SCAN+rVV10 is usually too narrow, so it needn't be nearer the real one than the gap without."], "caution": "Some of these results are doubtful; see the notes after them.", "structure": {"cell": {"a": 6.422, "b": 8.576, "c": 6.568, "beta": 90.06}, "sites": [["Ca", "1a", 0, 0, 0], ["Pb", "2l", 0.5, 0.2466, 0.5], ["Sn", "1b", 0, 0.5, 0], ["Cl", "2m", 0.2405, 0, 0.6568], ["Cl", "2n", 0.2469, 0.5, 0.6468], ["Cl", "4o", 0.2397, 0.2421, 0.1411]], "relaxed_in": "r²SCAN+rVV10", "starting_structure": "a calculated one from the Alexandria database"}, "values": {"sites": {"Ca": {"Vzz_1e21_V_per_m2": 1.0, "asymmetry": 0.61, "isotope": "43Ca", "quadrupole_coupling_size_MHz": 0.99, "highest_NQR_line_MHz": 0.204}, "Pb": {"Vzz_1e21_V_per_m2": 4.94, "asymmetry": 0.99}, "Sn": {"Vzz_1e21_V_per_m2": 3.23, "asymmetry": 0.31}, "Cl1": {"Vzz_1e21_V_per_m2": -6.56, "asymmetry": 0.29, "Vzz_axis": "at 74° to its shortest bond (to Ca)", "isotope": "35Cl", "quadrupole_coupling_size_MHz": 13.0, "highest_NQR_line_MHz": 6.57}, "Cl2": {"Vzz_1e21_V_per_m2": -7.45, "asymmetry": 0.67, "Vzz_axis": "at 79° to its shortest bond (to Sn)", "isotope": "35Cl", "quadrupole_coupling_size_MHz": 14.7, "highest_NQR_line_MHz": 7.89}, "Cl3": {"Vzz_1e21_V_per_m2": -6.75, "asymmetry": 0.7, "Vzz_axis": "at 77° to its shortest bond (to Ca)", "isotope": "35Cl", "quadrupole_coupling_size_MHz": 13.3, "highest_NQR_line_MHz": 7.19}}}, "ground_state": {"method": "r²SCAN+rVV10", "program": "dft", "energy_above_hull_meV_per_atom": 61, "magnetic_order": "none"}, "notes_on_the_results": {"notes": ["By Löwdin's projections, Cl1's p orbital along the axis of Vzz holds 1.92 electrons, and the two across it 1.79 each on average; Cl2's p orbital along the axis of Vzz holds 1.93 electrons, and the two across it 1.77 each on average; Cl3's p orbital along the axis of Vzz holds 1.92 electrons, and the two across it 1.79 each on average. These counts move charge from anions to cations, so they compare only between sites with like neighbours, and to about 0.03 electron. In our tests an imbalance of under 0.2 electron followed the gradient poorly.", "Where the asymmetry is near 1, Vzz's sign and axis say little."]}, "run_times": {"this_property": ["r²SCAN+rVV10 single point with electric field gradients (12 atoms, 96 k-points): 9 s on 16 vCPUs (Intel Xeon).", "r²SCAN+rVV10 single point (12 atoms, 96 k-points): 12 s on 16 vCPUs (Intel Xeon).", "Together these used 5.6 vCPU-minutes."]}}